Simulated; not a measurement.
{"series": "on θ-TaN(0001), with a full layer of NH in the places of the next N: first Ta(NMe₂)₅ binds at N–H and loses NMe₂ as HNMe₂; and in this step HY replaces the grafted group's NMe₂ with Y, releasing HNMe₂", "what_changes": "the molecule HY", "about": "These values are gathered from the members' own records, and the series may have further members that aren't given here. A pair of members is compared in the methods that have both. The methods disagree on it if two put it in opposite orders, each by more than any stated margin, and it's otherwise too close to tell if one is within that margin. Signs are counted likewise. A percentage is null where the mean size is within the margin. Agreement between methods doesn't show that they're right.", "quantities": [{"quantity": "the adsorption energy, in eV", "methods_and_checks": ["Plane-wave PAW DFT on slabs in the DFT code, with no zero-point terms. A learned potential proposed the structures, r²SCAN+rVV10 converged them, and any other method is a single point on those. This sort of step missed our check against measurements. Against 4 measured apparent activation energies, of silanes with silica's OH and of water with Al–CH₃, with zero-point terms added, r²SCAN+rVV10 was off by 0.27 eV on average (31% of their mean size), and too low in 2. On the same structures the error was 0.26 eV (30%) in HSE06-D3(BJ), 0.28 eV (33%) in rev-vdW-DF2, 0.48 eV (56%) in RPBE. Of 5 differences over 0.3 eV between those cases, r²SCAN+rVV10 had the right sign in 3, and was off by 0.45 eV (55%) on average. One reference was measured in supercritical CO₂, and one is our slope through two measured rates. No barrier of a metal precursor, or on a nitride, was checked. As a rough test of energies, one molecule's ligand exchanges in r²SCAN+rVV10 released this share of a whole cycle's measured heat, which includes the film's condensation: 72% for Al₂O₃. RPBE has no dispersion term, so can put a state that dispersion binds, as it does a large adsorbed molecule, far too high. The methods' agreement is therefore also counted without it."], "members": [{"member": "NH₃", "note": "Its own record lists a doubt.", "r²SCAN+rVV10": -0.27, "rev-vdW-DF2": -0.22, "RPBE": 0.15}, {"member": "N₂H₄", "note": "Its own record lists a doubt.", "r²SCAN+rVV10": -0.39, "rev-vdW-DF2": -0.33, "RPBE": 0.17}], "agreement": {"margin": 0.03, "all methods but RPBE": {"on_each_member's_sign": {"agree": 2, "disagree": 0}, "on_each_pair's_order": {"agree": 1, "disagree": 0}}, "all methods": {"on_each_member's_sign": {"agree": 0, "disagree": 2}, "on_each_pair's_order": {"agree": 0, "disagree": 0, "too_close_to_tell": 1}}, "rev-vdW-DF2 against r²SCAN+rVV10": {"on_each_member's_sign": {"agree": 2, "disagree": 0}, "on_each_pair's_order": {"agree": 1, "disagree": 0}, "mean_difference": 0.055, "mean_absolute_difference_as_percent_of_the_mean_size": 16.7, "mean_absolute_difference_in_changes_between_members_as_percent_of_their_mean_size": 8.3}, "RPBE against r²SCAN+rVV10": {"on_each_member's_sign": {"agree": 0, "disagree": 2}, "on_each_pair's_order": {"agree": 0, "disagree": 0, "too_close_to_tell": 1}, "mean_difference": 0.49, "mean_absolute_difference_as_percent_of_the_mean_size": 148.5, "mean_absolute_difference_in_changes_between_members_as_percent_of_their_mean_size": 116.7}}}, {"quantity": "the reaction energy, in eV", "methods_and_checks": ["Plane-wave PAW DFT on slabs in the DFT code, with no zero-point terms. A learned potential proposed the structures, r²SCAN+rVV10 converged them, and any other method is a single point on those. This sort of step missed our check against measurements. Against 4 measured apparent activation energies, of silanes with silica's OH and of water with Al–CH₃, with zero-point terms added, r²SCAN+rVV10 was off by 0.27 eV on average (31% of their mean size), and too low in 2. On the same structures the error was 0.26 eV (30%) in HSE06-D3(BJ), 0.28 eV (33%) in rev-vdW-DF2, 0.48 eV (56%) in RPBE. Of 5 differences over 0.3 eV between those cases, r²SCAN+rVV10 had the right sign in 3, and was off by 0.45 eV (55%) on average. One reference was measured in supercritical CO₂, and one is our slope through two measured rates. No barrier of a metal precursor, or on a nitride, was checked. As a rough test of energies, one molecule's ligand exchanges in r²SCAN+rVV10 released this share of a whole cycle's measured heat, which includes the film's condensation: 72% for Al₂O₃. RPBE has no dispersion term, so can put a state that dispersion binds, as it does a large adsorbed molecule, far too high. The methods' agreement is therefore also counted without it."], "members": [{"member": "NH₃", "note": "Its own record lists a doubt.", "r²SCAN+rVV10": -0.18, "rev-vdW-DF2": -0.17, "RPBE": -0.77}, {"member": "N₂H₄", "note": "Its own record lists a doubt.", "r²SCAN+rVV10": -0.44, "rev-vdW-DF2": -0.43, "RPBE": -0.85}], "agreement": {"margin": 0.03, "all methods but RPBE": {"on_each_member's_sign": {"agree": 2, "disagree": 0}, "on_each_pair's_order": {"agree": 1, "disagree": 0}}, "all methods": {"on_each_member's_sign": {"agree": 2, "disagree": 0}, "on_each_pair's_order": {"agree": 1, "disagree": 0}}, "rev-vdW-DF2 against r²SCAN+rVV10": {"on_each_member's_sign": {"agree": 2, "disagree": 0}, "on_each_pair's_order": {"agree": 1, "disagree": 0}, "mean_difference": 0.01, "mean_absolute_difference_as_percent_of_the_mean_size": 3.2, "mean_absolute_difference_in_changes_between_members_as_percent_of_their_mean_size": 0.0}, "RPBE against r²SCAN+rVV10": {"on_each_member's_sign": {"agree": 2, "disagree": 0}, "on_each_pair's_order": {"agree": 1, "disagree": 0}, "mean_difference": -0.5, "mean_absolute_difference_as_percent_of_the_mean_size": 161.3, "mean_absolute_difference_in_changes_between_members_as_percent_of_their_mean_size": 69.2}}}]}